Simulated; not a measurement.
{"material": "Fm-3m VN(100) on Cmcm ScGe₂(010)", "family": "joints between two conductors", "design": {"substrate": "ScGe2", "film": "VN", "fit": 1}, "method": "One abrupt interface between two stoichiometric slabs in vacuum, at 0 K, with the film strained to the substrate. Indices are on the axes of each space group's standard setting. Each crystal was relaxed beforehand in r²SCAN+rVV10 in VASP. The learned potential PET-MAD ranked its faces and endings, and with D3 chose the arrangement, and but for magnetic metals and some other magnets set the film's thinning and inner displacements and each slab's far face, which DFT holds as they are. r²SCAN+rVV10 in our DFT code (PAW, 480 eV, dipole correction) relaxed up to 6 Å on each side of the interface, and the same atoms of each slab alone, for up to three pairs of endings. The values are those of the pair with the highest work of separation less the cost of its two cuts, which is the potential's less what the bare slabs gain in DFT.", "check_against_measurements": {"summary": "The works were compared with published values for 30 pairs. The 6 pairs of solid elements, whose values rest on estimated surface energies, were 0.27 J/m² off (root mean square), but the 24 of a metal on a carbide, nitride or boride, mostly measured as liquid drops and then raised by 28% (the median by which the solid metals' calculated surface energies exceed their liquids' measured surface tensions), were 1.3 J/m² too high on average, and their differences hardly beat predicting none (1.15 against 1.26 J/m²). The work functions of 41 faces, nearly all of elements, were 0.31 eV off, and 0.11 eV too low on average. Works between other compounds, and the distance, are unchecked. About a fifth of the library was added after this comparison: most of its magnets, ordered alloys and semimetals, every crystal of over 24 atoms, and those with Pr, Nd or a noble gas.", "properties": {"work of separation": {"bar": "missed, with an error in a change of 1.18 J/m², against a bar of 0.45 and 1.44 for predicting no change", "least_change_taken_as_resolved": "1.45 J/m²"}, "contact potential": {"bar": "missed, with an error in a change of 0.41 eV, against a bar of 0.30 and 0.82 for predicting no change", "least_change_taken_as_resolved": "0.45 eV"}}}, "warnings": ["VN is taken to have no magnetic order, and so has no spin here, whether or not r²SCAN would give it a moment.", "Nothing tests how far the two crystals would react in time, or whether this interface could be grown. Other faces, endings or oxygen contents can give very different values."], "substrate": {"formula": "ScGe2", "space_group": "Cmcm", "lattice_lengths_A": [3.868, 14.955, 3.777], "face": "(010)", "cells_in_the_ending": 1, "outer_planes_before_relaxing": "Sc, Ge at 0.7 Å, Ge at 2.4 Å", "on_the_relaxed_bare_face": "each element's outermost atom lies at a depth of 0.0 Å for Sc and 0.3 Å for Ge", "bare_work_function_eV": 2.85}, "film": {"formula": "VN", "space_group": "Fm-3m", "lattice_lengths_A": [4.099, 4.099, 4.099], "face": "(100)", "cells_in_the_ending": 1, "outer_planes_before_relaxing": "VN, VN at 2.0 Å", "on_the_relaxed_bare_face": "each element's outermost atom lies at a depth of 0.0 Å for N and 0.3 Å for V", "note": "The lattice lengths are the unstrained crystal's, and the bare levels the strained film's.", "bare_work_function_eV": 3.77}, "fit": "9 cells of VN(100) on 5 of ScGe₂(010), with [01-1] along [10-2], in 73.1 Å² and 168 atoms; the film is strained by −0.5% and −2.9% in the plane and +1.2% along its normal", "values": {"work_of_separation_J_per_m2": 1.64, "shortest_distance_across_A": 2.22, "contact_potential_eV": 0.93}, "standard_errors": {}, "definitions": {"work_of_separation_J_per_m2": "The energy to part the interface into two relaxed slabs, with the film still strained.", "shortest_distance_across_A": "The shortest distance between an atom of the substrate and one of the film.", "contact_potential_eV": "The film's work function less the substrate's, on the bare faces that join."}, "search": ["the learned potential PET-MAD, with D3's dispersion, relaxed 32 placings of 2 pairs of endings, and has a work of separation of 1.89 J/m² for this one", "ScGe₂ ends, before relaxing and in one cell of its face, in Sc, Ge at 0.7 Å, Ge at 2.4 Å", "VN ends, before relaxing and in one cell of its face, in VN, VN at 2.0 Å"], "other_endings": ["in the same DFT with ScGe₂ ending in Ge₂, Sc at 2.2 Å, Ge at 2.9 Å, which ranks 0.22 J/m² behind: contact potential −1.32 eV and work of separation 1.42 J/m², with a bare work function of 5.10 eV for ScGe₂ and V–Ge nearest across (its joined cell's furthest atom, of Ge, moved 0.26 Å)"], "bonding": "shortest distance across 2.22 Å (N–Sc, the film's atom first); contacts within 1.17 times their covalent radii and 0.7 Å of both atoms' shortest: N–Sc 6.8 per nm² at 2.22–2.74 Å, V–Sc 5.5 per nm² at 2.71–2.90 Å, V–Ge 1.4 per nm² at 3.18 Å", "structure": {"cell_A": [[-7.555, 3.868, 0.0], [-3.777, -7.736, 0.0], [0.0, 0.0, 40.32]], "symbols": "Ge Ge Sc Ge Ge Sc Ge Ge Sc Ge Ge Sc Ge Ge Sc Ge Ge Sc Ge Ge Sc Ge Ge Sc Ge Ge Sc Ge Ge Sc Ge Ge Sc Ge Ge Sc Ge Ge Sc Ge Ge Sc Ge Ge Sc Ge Ge Sc Ge Ge Sc Ge Ge Sc Ge Ge Sc Ge Ge Sc V N V N V N V N V N V N V N V N V N V N V N V N V N V N V N V N V N V N V N V N V N V N V N V N V N V N V N V N V N V N V N V N V N V N V N V N V N V N V N V N V N V N V N V N V N V N V N V N V N V N V N V N V N V N", "substrate_atoms": 60, "positions_from_the_learned_potential_A": [[-6.61, -1.93, 7.45], [-4.72, 0.01, 7.46], [-4.72, -1.94, 9.73], [-6.61, -3.87, 10.32], [-4.72, -0.0, 12.03], [-6.61, -1.93, 12.72], [-6.61, -0.0, 14.91], [-4.72, -1.93, 14.95], [-4.73, -3.87, 17.12], [-6.69, -1.92, 17.93], [-4.7, -1.91, 19.43], [-6.62, 0.12, 20.18], [-6.61, 1.93, 7.45], [-8.49, -3.86, 7.46], [-4.72, 1.93, 9.73], [-6.61, 0.0, 10.32], [-8.5, -3.87, 12.03], [-6.61, 1.93, 12.72], [-10.39, -3.87, 14.91], [-4.72, 1.93, 14.95], [-4.76, -0.02, 17.11], [-6.6, 1.92, 17.76], [-4.69, 1.92, 19.43], [-10.33, -3.96, 20.11], [-2.83, -1.93, 7.45], [-0.94, 0.01, 7.46], [-0.95, -1.94, 9.73], [-2.83, -3.87, 10.32], [-0.94, -0.0, 12.03], [-2.83, -1.93, 12.72], [-2.83, -0.0, 14.91], [-8.5, 1.93, 14.95], [-8.5, -0.01, 17.11], [-2.83, -1.94, 17.7], [-8.5, 1.92, 19.44], [-2.76, -0.04, 19.98], [-6.61, -5.8, 7.45], [-4.72, -3.86, 7.46], [-4.72, -5.8, 9.73], [-2.83, 0.0, 10.32], [-4.72, -3.87, 12.03], [-6.61, -5.8, 12.72], [-6.61, -3.87, 14.91], [-4.72, -5.8, 14.95], [-0.91, 0.01, 17.11], [-6.62, -5.8, 17.67], [-4.77, -5.81, 19.41], [-6.55, -3.8, 20.14], [-2.83, -5.8, 7.45], [-8.49, 0.01, 7.46], [-8.5, -1.94, 9.73], [-10.39, -3.87, 10.32], [-8.5, -0.0, 12.03], [-10.39, -1.93, 12.72], [-2.83, -3.87, 14.91], [-8.5, -1.93, 14.95], [-8.5, -3.86, 17.11], [-10.32, -1.94, 17.9], [-8.51, -1.9, 19.9], [-3.0, -3.92, 20.12], [-3.61, -4.63, 32.6], [-5.5, -5.27, 32.87], [-10.53, -2.69, 30.79], [-3.6, -4.62, 30.66], [-3.61, -4.62, 28.61], [-10.53, -2.69, 28.61], [-10.51, -2.47, 26.67], [-3.57, -4.43, 26.51], [-3.59, -4.49, 24.33], [-10.46, -2.53, 24.56], [-10.54, -2.38, 22.6], [-3.52, -4.35, 22.28], [-6.13, -3.34, 32.6], [-8.01, -3.98, 32.87], [-5.5, -5.27, 30.79], [-6.12, -3.34, 30.66], [-6.13, -3.33, 28.61], [-5.5, -5.27, 28.61], [-5.48, -4.97, 26.69], [-6.08, -3.08, 26.51], [-6.1, -3.06, 24.34], [-5.48, -5.03, 24.5], [-5.35, -5.21, 22.5], [-6.1, -3.21, 22.29], [-8.65, -2.05, 32.6], [-10.53, -2.69, 32.87], [-8.01, -3.98, 30.79], [-8.64, -2.05, 30.66], [-8.64, -2.04, 28.61], [-8.02, -3.98, 28.61], [-7.93, -3.75, 26.67], [-8.6, -1.83, 26.59], [-8.53, -1.94, 24.53], [-7.96, -3.82, 24.56], [-8.06, -3.75, 22.59], [-8.62, -1.82, 22.59], [-2.35, -2.05, 32.6], [-4.24, -2.69, 32.87], [-9.27, -0.11, 30.79], [-2.35, -2.05, 30.66], [-2.35, -2.04, 28.61], [-9.27, -0.11, 28.61], [-9.26, 0.16, 26.68], [-2.3, -1.82, 26.5], [-2.28, -1.89, 24.33], [-9.24, 0.05, 24.55], [-9.15, 0.19, 22.6], [-2.37, -1.82, 22.22], [-4.87, -0.76, 32.6], [-6.76, -1.4, 32.87], [-4.24, -2.69, 30.79], [-4.86, -0.76, 30.66], [-4.87, -0.76, 28.61], [-4.24, -2.69, 28.61], [-4.16, -2.48, 26.67], [-4.81, -0.57, 26.51], [-4.84, -0.62, 24.34], [-4.18, -2.53, 24.48], [-4.26, -2.33, 22.47], [-4.87, -0.47, 22.25], [-7.39, 0.53, 32.6], [-9.27, -0.11, 32.87], [-6.75, -1.4, 30.79], [-7.38, 0.53, 30.66], [-7.39, 0.53, 28.61], [-6.76, -1.4, 28.61], [-6.7, -1.07, 26.7], [-7.37, 0.79, 26.52], [-7.39, 0.82, 24.34], [-6.73, -1.14, 24.58], [-6.71, -1.34, 22.6], [-7.28, 0.71, 22.31], [-1.09, 0.53, 32.6], [-2.98, -0.11, 32.87], [-8.01, 2.47, 30.79], [-1.09, 0.53, 30.66], [-1.09, 0.53, 28.61], [-8.02, 2.47, 28.61], [-7.97, 2.78, 26.69], [-4.85, -6.96, 26.51], [-4.82, -6.95, 24.34], [-7.98, 2.71, 24.51], [-8.08, 2.59, 22.48], [-4.83, -7.07, 22.24], [-3.61, 1.82, 32.6], [-5.5, 1.18, 32.87], [-2.98, -0.11, 30.79], [-3.6, 1.82, 30.66], [-3.61, 1.82, 28.61], [-2.98, -0.11, 28.61], [-2.93, 0.14, 26.68], [-7.35, -5.71, 26.52], [-7.36, -5.72, 24.35], [-2.94, 0.07, 24.56], [-2.98, 0.14, 22.65], [-7.28, -5.67, 22.27], [-6.13, 3.11, 32.6], [-8.01, 2.47, 32.87], [-5.5, 1.18, 30.79], [-6.12, 3.11, 30.66], [-6.13, 3.11, 28.61], [-5.5, 1.18, 28.61], [-5.45, 1.38, 26.67], [-9.85, -4.43, 26.52], [-9.85, -4.5, 24.34], [-5.46, 1.34, 24.51], [-5.35, 1.49, 22.5], [-9.92, -4.38, 22.28]], "relaxed_positions_A": [[-6.61, -1.93, 7.45], [-4.72, 0.01, 7.46], [-4.72, -1.94, 9.73], [-6.61, -3.87, 10.32], [-4.72, 0.0, 12.03], [-6.61, -1.93, 12.72], [-6.61, 0.0, 14.91], [-4.72, -1.93, 14.95], [-4.73, -3.86, 17.11], [-6.65, -1.92, 17.82], [-4.71, -1.91, 19.43], [-6.63, 0.1, 20.22], [-6.61, 1.93, 7.45], [-8.49, -3.86, 7.46], [-4.72, 1.93, 9.73], [-6.61, 0.0, 10.32], [-8.5, -3.87, 12.03], [-6.61, 1.93, 12.72], [-10.39, -3.87, 14.91], [-4.72, 1.93, 14.95], [-4.74, -0.0, 17.11], [-6.61, 1.93, 17.77], [-4.69, 1.94, 19.44], [-10.32, -3.95, 20.16], [-2.83, -1.93, 7.45], [-0.94, 0.01, 7.46], [-0.95, -1.94, 9.73], [-2.83, -3.87, 10.32], [-0.94, 0.0, 12.03], [-2.83, -1.93, 12.72], [-2.83, 0.0, 14.91], [-8.5, 1.93, 14.95], [-8.5, 0.0, 17.11], [-2.83, -1.94, 17.71], [-8.51, 1.92, 19.46], [-2.8, -0.03, 19.99], [-6.61, -5.8, 7.45], [-4.72, -3.86, 7.46], [-4.72, -5.8, 9.73], [-2.83, 0.0, 10.32], [-4.72, -3.87, 12.03], [-6.61, -5.8, 12.72], [-6.61, -3.87, 14.91], [-4.72, -5.8, 14.95], [-0.92, 0.0, 17.11], [-6.61, -5.8, 17.68], [-4.75, -5.82, 19.44], [-6.55, -3.81, 20.18], [-2.83, -5.8, 7.45], [-8.49, 0.01, 7.46], [-8.5, -1.94, 9.73], [-10.39, -3.87, 10.32], [-8.5, 0.0, 12.03], [-10.39, -1.93, 12.72], [-2.83, -3.87, 14.91], [-8.5, -1.93, 14.95], [-8.5, -3.86, 17.12], [-10.36, -1.93, 17.8], [-8.5, -1.91, 19.64], [-2.98, -3.91, 20.17], [-3.57, -4.41, 32.69], [-5.45, -5.06, 32.96], [-10.49, -2.48, 30.89], [-3.56, -4.41, 30.75], [-3.57, -4.41, 28.7], [-10.49, -2.48, 28.7], [-10.52, -2.46, 26.72], [-3.56, -4.4, 26.59], [-3.57, -4.41, 24.4], [-10.49, -2.49, 24.6], [-10.5, -2.39, 22.66], [-3.52, -4.33, 22.29], [-6.09, -3.12, 32.69], [-7.97, -3.77, 32.96], [-5.45, -5.06, 30.89], [-6.08, -3.12, 30.75], [-6.08, -3.12, 28.7], [-5.45, -5.05, 28.7], [-5.44, -5.05, 26.74], [-6.08, -3.12, 26.59], [-6.07, -3.11, 24.4], [-5.44, -5.06, 24.55], [-5.37, -5.19, 22.58], [-6.1, -3.21, 22.29], [-8.61, -1.83, 32.69], [-10.49, -2.48, 32.96], [-7.97, -3.77, 30.89], [-8.6, -1.83, 30.75], [-8.6, -1.83, 28.7], [-7.97, -3.76, 28.7], [-7.96, -3.8, 26.73], [-8.6, -1.83, 26.68], [-8.6, -1.82, 24.63], [-7.96, -3.76, 24.6], [-8.06, -3.76, 22.66], [-8.6, -1.83, 22.57], [-2.31, -1.83, 32.69], [-4.19, -2.48, 32.96], [-9.23, 0.1, 30.89], [-2.3, -1.83, 30.75], [-2.31, -1.83, 28.7], [-9.23, 0.1, 28.7], [-9.23, 0.14, 26.72], [-2.31, -1.82, 26.59], [-2.32, -1.86, 24.41], [-9.24, 0.1, 24.6], [-9.12, 0.09, 22.66], [-2.35, -1.83, 22.28], [-4.83, -0.55, 32.69], [-6.71, -1.19, 32.96], [-4.19, -2.48, 30.89], [-4.82, -0.54, 30.75], [-4.82, -0.54, 28.7], [-4.2, -2.48, 28.7], [-4.2, -2.49, 26.74], [-4.81, -0.54, 26.59], [-4.84, -0.53, 24.42], [-4.2, -2.48, 24.53], [-4.24, -2.34, 22.55], [-4.88, -0.49, 22.24], [-7.35, 0.74, 32.69], [-9.23, 0.1, 32.96], [-6.71, -1.19, 30.89], [-7.34, 0.75, 30.75], [-7.34, 0.75, 28.7], [-6.71, -1.19, 28.7], [-6.68, -1.19, 26.72], [-7.34, 0.74, 26.59], [-7.34, 0.78, 24.42], [-6.71, -1.16, 24.6], [-6.71, -1.33, 22.66], [-7.28, 0.72, 22.32], [-1.05, 0.74, 32.69], [-2.94, 0.1, 32.96], [-7.97, 2.68, 30.89], [-1.04, 0.75, 30.75], [-1.05, 0.75, 28.7], [-7.97, 2.68, 28.7], [-7.96, 2.66, 26.74], [-4.83, -7.0, 26.59], [-4.81, -7.02, 24.44], [-7.97, 2.68, 24.55], [-8.08, 2.69, 22.57], [-4.83, -7.04, 22.28], [-3.57, 2.03, 32.69], [-5.45, 1.39, 32.96], [-2.93, 0.1, 30.89], [-3.56, 2.04, 30.75], [-3.57, 2.04, 28.7], [-2.94, 0.1, 28.7], [-2.94, 0.11, 26.74], [-7.34, -5.71, 26.59], [-7.32, -5.66, 24.44], [-2.93, 0.1, 24.59], [-2.97, 0.13, 22.69], [-7.29, -5.66, 22.31], [-6.09, 3.32, 32.69], [-7.97, 2.68, 32.96], [-5.45, 1.39, 30.89], [-6.08, 3.32, 30.75], [-6.08, 3.33, 28.7], [-5.45, 1.39, 28.7], [-5.46, 1.4, 26.74], [-9.86, -4.4, 26.59], [-9.86, -4.43, 24.43], [-5.44, 1.39, 24.55], [-5.35, 1.41, 22.58], [-9.92, -4.39, 22.3]], "largest_force_eV_per_A": 0.078}, "run_times": ["structure search with the learned potential PET-MAD and D3 (168 atoms): 249 s on 16 vCPUs (Intel Xeon).", "r²SCAN+rVV10 relaxation of a slab in our DFT code, 5 runs (60 to 168 atoms): 81 to 980 s each on 16 vCPUs (AMD EPYC).", "r²SCAN+rVV10 single point of a slab in our DFT code, 5 runs (60 to 168 atoms): 45 to 302 s each on 16 vCPUs (AMD EPYC)."]}